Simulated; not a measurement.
{"formula": "ZrPdAs2", "space_group": "P4/nmm", "property": "relaxed structure and formation energy", "method": {"name": "r²SCAN", "program": "dft", "known_error": "On compounds other than oxides and halides in our tests, it missed measured formation enthalpies by 0.06 eV per atom and volumes by 1.6% on average. Its competing phases and elements may have used any of our builds. Put on one zero, their energies agreed within 0.13 meV per atom in nine of ten, but about one magnetic run in fifty ended in another state."}, "notes": ["A learned potential took the relaxation's first steps, and DFT finished it. No distortion of lower symmetry was looked for, except any that an order of spins or orbitals brings, so the crystal may be unstable against one.", "The hull is built from a list of measured and predicted phases of these elements, in the same method. Most of those were relaxed by a learned potential and then loosely by DFT, which in a few left the potential's cell as it was.", "In our tests the cohesive energies of 22 transition metals missed by 0.4 eV per atom on average, and a compound carries its elements' errors in proportion.", "The states at the Fermi level are averaged over about 0.1 eV.", "A label such as As1 counts that element's sites, in the structure's order.", "Our list of phases has no other structure of this formula, so none was compared."], "values": {"formation_energy_eV_per_atom": -0.797, "energy_above_hull_meV_per_atom": 61, "cohesive_energy_eV_per_atom": 4.68, "band_gap_eV": 0.0, "states_at_fermi_level_per_eV_per_atom": 0.58, "unenhanced_sommerfeld_coefficient_mJ_per_K2_per_mol_of_atoms": 1.38, "density_g_per_cm3": 8.18, "volume_Å3_per_atom": 17.64, "magnetic_order": "none", "dimensions_of_bonding": 3, "is_polar": false, "nearest_neighbours_Å": {"Pd–As": 2.59, "As–As": 2.74, "Zr–As": 2.87}, "neighbours": {"Zr": "8 As (4 at 2.87 and 4 at 2.88 Å) and 4 Pd at 3.21 Å", "Pd": "4 As at 2.59 Å, 4 Pd at 2.74 Å and 4 Zr at 3.21 Å [PdAs₄ tetrahedron, angles 97 to 116°]", "As1": "4 As at 2.74 Å and 4 Zr at 2.88 Å", "As2": "4 Pd at 2.59 Å and 4 Zr at 2.87 Å"}, "shortest_distances_of_other_pairs_Å": {"Zr–Zr": 3.88}, "lowest_mixture_of_other_formulas": [{"formula": "Zr3Pd4As4", "space_group": "Pm", "share_of_atoms": 0.393, "formation_energy_eV_per_atom": -0.934, "structure_is_from": "OQMD"}, {"formula": "PdAs2", "space_group": "Pa-3", "share_of_atoms": 0.321, "formation_energy_eV_per_atom": -0.345, "structure_is_from": "the Materials Project"}, {"formula": "ZrAs", "space_group": "P6_3/mmc", "share_of_atoms": 0.286, "formation_energy_eV_per_atom": -1.332, "structure_is_from": "the Materials Project"}], "energy_above_that_mixture_meV_per_atom": 61}, "structure": {"origin_choice": 2, "cell": {"a": 3.881, "c": 9.373}, "sites": [["Zr", "2c", 0.25, 0.25, 0.2734], ["Pd", "2a", 0.75, 0.25, 0], ["As", "2b", 0.75, 0.25, 0.5], ["As", "2c", 0.25, 0.25, 0.8171]], "relaxed_in": "r²SCAN", "before_relaxation": {"source": "a calculated one from the Alexandria database", "space_group": "P4/nmm", "origin_choice": 2, "cell": {"a": 3.912, "c": 9.38}, "sites": [["Zr", "2c", 0.25, 0.25, 0.2709], ["Pd", "2a", 0.75, 0.25, 0], ["As", "2b", 0.75, 0.25, 0.5], ["As", "2c", 0.25, 0.25, 0.8147]]}}, "notes_on_the_results": {"notes": ["Through its 8 As, Zr shares faces with 4 Zr, edges with 4 Zr and 4 Pd, and corners with 4 Zr and 8 Pd. Through its 4 As, Pd shares edges with 4 Zr and 4 Pd, and corners with 8 Zr and 4 Pd (Pd–As–Pd 97°).", "The formation energy is relative to ω-Zr (lower in r²SCAN than its usual form), fcc Pd (ferromagnetic in r²SCAN, unlike the real metal; the moments lower that metal by about 10 meV per Pd atom) and black As (not its usual form).", "No lower state came from starting with parallel or opposed spins."]}, "run_times": {"relaxation_and_ground_state": ["The learned potential PET-MAD, first guess at the structure, which DFT may not use (8 atoms): 16 s on 4 vCPUs (AMD EPYC).", "r²SCAN single point, 8 runs: from 6 s (8 atoms, 256 k-points, light settings) to 18 s (16 atoms, 128 k-points, spin-polarised, light settings) on 4 vCPUs (AMD EPYC), summing to 95 s.", "r²SCAN single point, 2 runs (16 atoms, 128 k-points, spin-polarised, light settings): 14 to 16 s each on 16 vCPUs (AMD EPYC).", "r²SCAN relaxation (8 atoms, 256 k-points, 5 steps): 18 s on 4 vCPUs (AMD EPYC).", "r²SCAN single point with band energies (8 atoms, 294 k-points, bands at 160 k-points): 16 s on 4 vCPUs (AMD EPYC).", "Together these used 18 vCPU-minutes."]}}